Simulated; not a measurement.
{"formula": "NaInNpBr6", "space_group": "P-31c", "property": "phonon spectrum", "method": {"name": "harmonic phonons by finite displacements in r²SCAN+rVV10", "program": "Our DFT code for the forces and phonopy 4.13 for the interpolation, with our own scripts for the force constants and sums", "known_error": "In our tests of r²SCAN, 11 of 136 crystals with a measured structure had an imaginary mode, and in 7 crystals whose lowest mode was at 20i to 73i cm⁻¹, VASP's lay within 9 cm⁻¹ of it."}, "notes": ["The force constants are from frozen waves at 4 distinct wavevectors, on a superlattice that is at least 14 Å across.", "The LO–TO splitting is from Born charges and ε∞ found by perturbation theory in our DFT code with PBEsol+U, on the crystal as relaxed in PBEsol+U, with a U of 4 eV on Np, so the longitudinal modes and the highest frequency are less sure than the rest.", "The optical frequencies at Γ are without the shift of the longitudinal modes.", "The zone's boundary is listed only where a wave doubles the cell.", "The dispersion's lines are in the reciprocal axes of the conventional cell, and run from Γ up to the wave that doubles the primitive cell. A point with * is interpolated, which is least sure for the lowest branches, and can make a real mode imaginary. At ζ = 0 the longitudinal modes have their shift for that direction. A mode with * that lies below the lowest calculated one may be the interpolation's own error.", "A negative frequency is an imaginary one.", "The vibrations are calculated without spin–orbit coupling, which can shift them with such heavy atoms.", "We haven't tested the vibrations of any compound of Np, Pu, Am or Cm against measurement.", "The remaining notes are on the crystal's structure and ground state.", "A partly filled 5f shell has several states in r²SCAN, and a calculation can end in one that is up to 0.1 eV per atom above the lowest, with another gap and another ranking of the magnetic orders.", "The ground state's moments on neptunium are the spins alone, without the orbital moments that spin–orbit coupling brings. The real moments on neptunium, and their order, may be quite different, or they may vanish.", "r²SCAN puts the filled 5f levels of neptunium too high and the empty ones too low, so the real gap may be much wider than r²SCAN's, as it was by 1.5 to 2 eV in our tests of three dioxides.", "r²SCAN+rVV10 can choose the wrong magnetic order, or give one to a crystal that really has none."], "caution": "Some of these results are doubtful; see the notes after them.", "structure": {"cell": {"a": 7.363, "c": 13.378}, "sites": [["Na", "2c", "1/3", "2/3", 0.25], ["In", "2b", 0, 0, 0], ["Np", "2d", "2/3", "1/3", 0.25], ["Br", "12i", 0.0162, 0.3703, 0.63]], "relaxed_in": "r²SCAN+rVV10", "starting_structure": "a calculated one from the Alexandria database"}, "values": {"has_imaginary_modes": true, "most_imaginary_frequency_cm-1": -9, "most_imaginary_at": "Γ", "highest_frequency_cm-1": 205, "optical_frequencies_at_gamma_cm-1": [-9, 26, 26, 28, 28, 28, 40, 41, 41, 47, 47, 47, 53, 53, 57, 57, 57, 58, 61, 61, 63, 67, 71, 77, 77, 78, 78, 93, 93, 94, 94, 97, 101, 137, 137, 146, 146, 147, 147, 162, 162, 164, 164, 172, 172, 172, 173, 178, 180, 180, 202], "highest_longitudinal_frequency_at_gamma_cm-1": 205, "frequencies_at_zone_boundary_cm-1": {"M": [-9, -3, 8, 23, 24, 27, 29, 30, 32, 32, 38, 38, 45, 47, 49, 51, 53, 53, 55, 60, 62, 63, 66, 67, 68, 70, 73, 76, 76, 78, 84, 87, 92, 96, 104, 105, 138, 141, 143, 148, 151, 158, 159, 161, 165, 167, 175, 176, 177, 179, 180, 180, 185, 195], "L": [13, 13, 16, 16, 20, 20, 30, 30, 34, 34, 38, 38, 46, 46, 49, 49, 55, 55, 56, 56, 61, 61, 67, 67, 71, 71, 75, 75, 77, 77, 85, 85, 94, 94, 105, 105, 141, 141, 144, 144, 154, 154, 159, 159, 166, 166, 174, 174, 178, 178, 183, 183, 189, 189], "A": [16, 16, 16, 16, 18, 18, 26, 26, 35, 35, 35, 35, 52, 52, 52, 52, 53, 53, 59, 59, 59, 59, 60, 60, 77, 77, 77, 77, 77, 77, 94, 94, 94, 94, 100, 100, 141, 141, 141, 141, 147, 147, 163, 163, 163, 163, 172, 172, 177, 177, 177, 177, 203, 203]}, "dispersion_cm-1": {"(ζ, 0, 0)": {"ζ = 0": [-9, 0, 0, 0, 26, 26, 28, 28, 29, 40, 41, 41, 47, 47, 47, 53, 55, 57, 57, 58, 61, 61, 61, 63, 67, 71, 77, 78, 78, 82, 93, 93, 94, 95, 97, 101, 137, 137, 146, 146, 147, 147, 162, 164, 164, 170, 172, 172, 173, 178, 180, 180, 198, 202], "ζ = 1/4*": [-10, 12, 16, 22, 23, 25, 26, 27, 31, 34, 37, 40, 45, 46, 50, 51, 53, 55, 57, 59, 62, 63, 65, 65, 67, 70, 75, 77, 78, 80, 87, 90, 93, 95, 102, 104, 140, 141, 142, 145, 149, 150, 161, 162, 163, 168, 174, 175, 176, 180, 180, 182, 192, 196], "ζ = 7/24*": [-10, 13, 13, 23, 24, 25, 26, 29, 32, 33, 37, 39, 44, 46, 49, 52, 52, 55, 58, 58, 63, 63, 65, 65, 68, 71, 73, 77, 77, 79, 86, 90, 93, 95, 102, 104, 140, 141, 142, 145, 150, 151, 160, 162, 164, 168, 174, 175, 177, 180, 181, 182, 189, 196], "ζ = 1/2": [-9, -3, 8, 23, 24, 27, 29, 30, 32, 32, 38, 38, 45, 47, 49, 51, 53, 53, 55, 60, 62, 63, 66, 67, 68, 70, 73, 76, 76, 78, 84, 87, 92, 96, 104, 105, 138, 141, 143, 148, 151, 158, 159, 161, 165, 167, 175, 176, 177, 179, 180, 180, 185, 195]}, "(ζ, ζ, 0)": {"ζ = 0": [-9, 0, 0, 0, 26, 26, 28, 28, 29, 40, 41, 41, 47, 47, 47, 53, 55, 57, 57, 58, 61, 61, 61, 63, 67, 71, 77, 78, 78, 82, 93, 93, 94, 95, 97, 101, 137, 137, 146, 146, 147, 147, 162, 164, 164, 170, 172, 172, 173, 178, 180, 180, 198, 202], "ζ = 1/3*": [12, 12, 19, 22, 26, 26, 28, 28, 29, 34, 34, 36, 44, 47, 47, 51, 54, 54, 60, 61, 61, 63, 66, 66, 69, 73, 73, 73, 79, 79, 83, 83, 93, 94, 106, 106, 140, 140, 140, 149, 154, 154, 160, 160, 165, 165, 173, 173, 180, 180, 183, 183, 184, 191], "ζ = 1/2": [-9, -3, 8, 23, 24, 27, 29, 30, 32, 32, 38, 38, 45, 47, 49, 51, 53, 53, 55, 60, 62, 63, 66, 67, 68, 70, 73, 76, 76, 78, 84, 87, 92, 96, 104, 105, 138, 141, 143, 148, 151, 158, 159, 161, 165, 167, 175, 176, 177, 179, 180, 180, 185, 195]}, "(0, 0, ζ)": {"ζ = 0": [-4, 0, 0, 0, 26, 26, 28, 28, 29, 40, 41, 41, 47, 47, 47, 53, 53, 57, 57, 58, 59, 61, 61, 63, 67, 77, 77, 78, 78, 84, 93, 93, 94, 94, 97, 101, 137, 137, 146, 146, 147, 147, 162, 162, 164, 164, 172, 172, 172, 173, 180, 180, 202, 205], "ζ = 1/4*": [8, 8, 9, 13, 22, 22, 25, 30, 30, 36, 39, 39, 49, 49, 49, 53, 53, 56, 57, 57, 60, 61, 61, 62, 71, 77, 77, 77, 77, 82, 93, 93, 94, 94, 98, 101, 138, 138, 144, 144, 147, 147, 162, 162, 163, 163, 172, 173, 174, 174, 179, 179, 202, 204], "ζ = 1/2": [16, 16, 16, 16, 18, 18, 26, 26, 35, 35, 35, 35, 52, 52, 52, 52, 53, 53, 59, 59, 59, 59, 60, 60, 77, 77, 77, 77, 77, 77, 94, 94, 94, 94, 100, 100, 141, 141, 141, 141, 147, 147, 163, 163, 163, 163, 172, 172, 177, 177, 177, 177, 203, 203]}}, "density_of_states": {"bin_width_cm-1": 20, "percent_of_modes": [6, 15, 15, 19, 8, 4, 2, 11, 14, 7, 0], "percent_imaginary": 0.6}, "mean_frequency_cm-1": null, "zero_point_energy_meV_per_atom": null, "vibrational_entropy_J_per_K_mol_atoms": null, "isochoric_heat_capacity_J_per_K_mol_atoms": null}, "ground_state": {"method": "r²SCAN+rVV10", "program": "our DFT code", "energy_above_hull_meV_per_atom": 107, "magnetic_order": "ferromagnetic", "kind_of_order_is_decided_in_this_method": false}, "notes_on_the_results": {"notes": ["There are imaginary modes at 2 of the 4 wavevectors that were calculated. The lowest calculated mode is 9i cm⁻¹ at Γ. It has 73% of its kinetic energy on Br and 24% on In. In moves furthest. So the crystal would probably distort at 0 K, unless zero-point motion prevents it. Heat can make such a structure stable, which harmonic phonons can't show.", "The sums over the modes don't count as values, since they need every mode to be real. With every imaginary mode, which is 0.6% of all, taken as a real one of the same size, the sums over the zone give a mean frequency of 92 cm⁻¹, a zero-point energy of 17.1 meV per atom, and at 298 K an entropy of 51.8 and a heat capacity of 24.4 J/(K·mol of atoms). The lowest gap in the spectrum runs from 106 to 137 cm⁻¹.", "The forces are those of its calculated ferromagnetic order at 0 K.", "The remaining notes are on the crystal's structure and ground state.", "The magnetic order is undecided, since the lowest states are too close to rank with confidence.", "The gap depends on the order: in r²SCAN+rVV10 and on the same k-points, another state, with opposed spins and no net moment, has a gap that is 0.11 eV wider."]}, "run_times": {"this_property": ["Our DFT code, r²SCAN+rVV10 single point, 47 runs (spin-polarised): from 96 s (18 atoms, 144 k-points) to 1.8 h (36 atoms, 72 k-points) on 16 vCPUs, summing to 28 h.", "Our DFT code, r²SCAN+rVV10 single point (36 atoms, 72 k-points, spin-polarised): 78 min on 32 vCPUs (Intel Xeon).", "Our DFT code, PBEsol+U single point, 4 runs (18 atoms, spin-polarised): from 19 s (12 k-points, light settings) to 38 s (18 k-points) on 4 vCPUs (Intel Xeon), summing to 1.9 min.", "Our DFT code, PBEsol+U single point (18 atoms, 96 k-points, spin-polarised): 22 s on 16 vCPUs (Intel Xeon).", "Our DFT code, PBEsol+U search for the lowest filling of the orbitals, 2 runs (18 atoms, 2×2×2 k-mesh, spin-polarised, light settings): 13 to 90 s each on 4 vCPUs (Intel Xeon).", "Our DFT code, PBEsol+U relaxation, 2 runs (18 atoms, spin-polarised): 37 s (75 k-points, 2 steps) and 90 s (48 k-points, 8 steps) on 16 vCPUs (Intel Xeon).", "Our DFT code, PBEsol+U single point with band energies, 2 runs (18 atoms, 75 k-points, spin-polarised): 15 s (bands at 21 k-points) and 36 s (bands at 36 k-points) on 16 vCPUs.", "Our DFT code, PBEsol+U DFPT permittivity and Born charges with their ground state (18 atoms, 48 k-points, 288-point k-mesh for the field's response in a reduced basis, spin-polarised): 5.5 min on 32 vCPUs (Intel Xeon).", "phonopy, phonon spectrum and thermal properties from given force constants (18 atoms): 8 s on 4 vCPUs (Intel Xeon).", "phonopy, phonon density of states from given force constants (18 atoms): 3 s on 4 vCPUs (Intel Xeon).", "phonopy, phonon dispersion from given force constants (18 atoms): 1 s on 4 vCPUs (Intel Xeon).", "Together these used 498 vCPU-hours."]}}